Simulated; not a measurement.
{"formula": "AgCdFeF6", "space_group": "P4_2nm", "property": "Bader charges", "method": {"name": "r²SCAN+U (U = 2.5 eV on Fe), with Bader's analysis of the density", "program": "our DFT code", "known_error": "In our tests on over 100 crystals, our DFT code's and VASP's mean charges of an element differed by 0.01 e in the median, and by about 0.3 e at most, in perchlorates, where our DFT code's match a calculation with all the electrons."}, "notes": ["A Bader charge is not an oxidation state: in a salt it's usually smaller, and in an alloy it also counts how the atoms share the space.", "Our own script averages the atoms' charges, and gives any maximum of the density on a bond between two like atoms of a non-metal or metalloid to those atoms.", "The remaining notes are on the crystal's structure and ground state.", "In our tests on five chlorides and bromides, the gap in r²SCAN with a U was up to 1.5 eV too narrow. We have tested no fluoride, whose gap may be several eV too narrow.", "r²SCAN+U can choose the wrong magnetic order, or give one to a crystal that really has none."], "values": {"mean_charges_e": {"Ag": 0.82, "Cd": 1.54, "Fe": 2.14, "F": -0.75}, "mean_basin_volumes_Å3": {"Ag": 19.5, "Cd": 14.8, "Fe": 7.3, "F": 14.8}}, "structure": {"cell": {"a": 5.086, "c": 10.074}, "sites": [["Ag", "2a", 0, 0, 0], ["Cd", "2a", 0, 0, 0.3271], ["Fe", "2a", 0, 0, 0.6645], ["F", "4c", 0.1742, 0.1742, 0.5149], ["F", "4c", 0.1948, 0.1948, 0.7992], ["F", "4c", 0.2313, 0.2313, 0.1772]], "relaxed_in": "r²SCAN+U (U = 2.5 eV on Fe)", "starting_structure": "a calculated one from the Alexandria database"}, "ground_state": {"method": "r²SCAN+U", "program": "our DFT code", "energy_above_hull_meV_per_atom": 37, "magnetic_order": "antiferromagnetic"}, "run_times": {"this_property": ["Our DFT code, r²SCAN+U single point with Bader charges (36 atoms, 72 k-points, spin-polarised): 60 s on 16 vCPUs (Intel Xeon)."]}}